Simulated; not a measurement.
{"formula": "Ba3Si4", "space_group": "Immm", "property": "Bader charges", "method": {"name": "r²SCAN, with Bader's analysis of the density", "program": "our DFT code", "known_error": "In our tests on over 100 crystals, our DFT code's and VASP's mean charges of an element differed by 0.01 e in the median, and by about 0.3 e at most, in perchlorates, where our DFT code's match a calculation with all the electrons."}, "notes": ["Sites are numbered by element in the order of the structure's list, and are given only where an element's atoms differ by 0.05 e or more.", "A Bader charge is not an oxidation state: in a salt it's usually smaller, and in an alloy it also counts how the atoms share the space.", "Our own script averages the atoms' charges, and gives any maximum of the density on a bond between two like atoms of a non-metal or metalloid to those atoms.", "Electrons between the atoms, as in an electride, count as an atom's unless the density has a maximum there."], "values": {"mean_charges_e": {"Ba": 1.09, "Si": -0.82}, "charges_of_unlike_sites_e": {"Ba1": 1.15, "Ba2": 1.06, "Si1": -0.71, "Si2": -0.93}, "mean_basin_volumes_Å3": {"Ba": 29.7, "Si": 27.7}}, "structure": {"cell": {"a": 4.091, "b": 5.096, "c": 19.181}, "sites": [["Ba", "2a", 0, 0, 0], ["Ba", "4j", 0.5, 0, 0.1833], ["Si", "4i", 0, 0, 0.4369], ["Si", "4j", 0.5, 0, 0.3696]], "relaxed_in": "r²SCAN", "starting_structure": "a calculated one from the Alexandria database"}, "ground_state": {"method": "r²SCAN", "program": "our DFT code", "energy_above_hull_meV_per_atom": 19, "magnetic_order": "none"}, "notes_on_the_results": {"notes": ["The remaining notes are on the crystal's structure and ground state.", "The crystal lies 19 meV per atom above another structure of this formula, one from the Materials Project in space group P4_2/mnm."]}, "run_times": {"this_property": ["Our DFT code, r²SCAN single point with Bader charges (7 atoms, 480 k-points): 18 s on 4 vCPUs (AMD EPYC)."]}}